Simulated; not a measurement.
{"formula": "ZrTi3Zn8", "space_group": "P3m1", "property": "relaxed structure and formation energy", "method": {"name": "r²SCAN", "program": "dft", "known_error": "On alloys and other crystals with few anions or none in our tests, it missed measured formation enthalpies by 0.05 eV per atom and volumes by 1.5% on average. Its competing phases and elements may have used any of our builds. Put on one zero, their energies agreed within 0.13 meV per atom in nine of ten, but about one magnetic run in fifty ended in another state."}, "notes": ["A learned potential took the relaxation's first steps, and DFT finished it. No distortion of lower symmetry was looked for, except any that an order of spins or orbitals brings, so the crystal may be unstable against one.", "The hull is built from a list of measured and predicted phases of these elements, in the same method. Most of those were relaxed by a learned potential and then loosely by DFT, which in a few left the potential's cell as it was.", "In our tests the cohesive energies of 22 transition metals missed by 0.4 eV per atom on average, and a compound carries its elements' errors in proportion.", "The states at the Fermi level are averaged over about 0.1 eV.", "A label such as Ti1 counts that element's sites, in the structure's order.", "The formation energy is relative to ω-Zr (lower in r²SCAN than its usual form), ω-Ti (lower in r²SCAN than its usual form) and hcp Zn.", "Our list of phases has no other structure of this formula, so none was compared.", "r²SCAN can give a metal moments that are too large, or that the real one lacks, and can choose the wrong order."], "values": {"formation_energy_eV_per_atom": -0.31, "energy_above_hull_meV_per_atom": 4, "cohesive_energy_eV_per_atom": 2.94, "band_gap_eV": 0.0, "states_at_fermi_level_per_eV_per_atom": 0.49, "unenhanced_sommerfeld_coefficient_mJ_per_K2_per_mol_of_atoms": 1.16, "density_g_per_cm3": 6.88, "volume_Å3_per_atom": 15.23, "magnetic_order": "ferromagnetic", "kind_of_order_is_decided_in_this_method": true, "net_moment_μB_per_formula_unit": 5.34, "dimensions_of_bonding": 3, "is_polar": true, "nearest_neighbours_Å": {"Zn–Zn": 2.47, "Ti–Zn": 2.91, "Zr–Zn": 2.97}, "neighbours": {"Zr": "12 Zn (9 at 2.97 and 3 at 2.98 Å) and 4 Ti (1 at 3.05 and 3 at 3.13 Å)", "Ti1": "12 Zn (3 at 2.91, 6 at 2.95 and 3 at 2.98 Å), 1 Zr at 3.05 Å and 3 Ti at 3.11 Å", "Ti2": "12 Zn (3 at 2.93, 6 at 2.94 and 3 at 2.98 Å) and 4 Ti (1 at 2.98 and 3 at 3.11 Å)", "Ti3": "12 Zn (6 at 2.94, 3 at 2.99 and 3 at 3.02 Å), 1 Ti at 2.98 Å and 3 Zr at 3.13 Å", "Zn1": "6 Zn (3 at 2.51 and 3 at 2.53 Å) and 6 Ti at 2.98 Å [icosahedron]", "Zn2": "6 Zn (3 at 2.56 and 3 at 2.57 Å), 3 Zr at 2.98 Å and 3 Ti at 2.99 Å [icosahedron]", "Zn3": "6 Zn at 2.47 to 2.61 Å, 4 Ti (1 at 2.93, 2 at 2.95 and 1 at 3.02 Å) and 2 Zr at 2.97 Å [icosahedron]", "Zn4": "6 Zn at 2.47 to 2.60 Å, 5 Ti (1 at 2.91 and 4 at 2.94 Å) and 1 Zr at 2.97 Å [icosahedron]"}, "lowest_mixture_of_other_formulas": [{"formula": "TiZn2", "space_group": "P6_3/mmc", "share_of_atoms": 0.5, "formation_energy_eV_per_atom": -0.29, "structure_is_from": "the Materials Project"}, {"formula": "ZrTiZn4", "space_group": "F-43m", "share_of_atoms": 0.5, "formation_energy_eV_per_atom": -0.337, "structure_is_from": "Alexandria"}], "energy_above_that_mixture_meV_per_atom": 4}, "structure": {"cell": {"a": 5.074, "c": 8.198}, "sites": [["Zr", "1a", 0, 0, 0], ["Ti", "1a", 0, 0, 0.3723], ["Ti", "1b", "1/3", "2/3", 0.5008], ["Ti", "1b", "1/3", "2/3", 0.8642], ["Zn", "1c", "2/3", "1/3", 0.4364], ["Zn", "1c", "2/3", "1/3", 0.9349], ["Zn", "3d", 0.4954, 0.5046, 0.1887], ["Zn", "3d", 0.8377, 0.1623, 0.6821]], "relaxed_in": "r²SCAN", "before_relaxation": {"source": "a calculated one from the Alexandria database", "space_group": "P3m1", "cell": {"a": 5.126, "c": 8.242}, "sites": [["Zr", "1a", 0, 0, 0], ["Ti", "1a", 0, 0, 0.3698], ["Ti", "1b", "1/3", "2/3", 0.5009], ["Ti", "1b", "1/3", "2/3", 0.8607], ["Zn", "1c", "2/3", "1/3", 0.435], ["Zn", "1c", "2/3", "1/3", 0.9334], ["Zn", "3d", 0.4948, 0.5052, 0.1875], ["Zn", "3d", 0.8382, 0.1618, 0.6807]]}}, "notes_on_the_results": {"notes": ["The relaxed crystal is itself among the listed phases, one from Alexandria."]}, "run_times": {"relaxation_and_ground_state": ["The learned potential PET-MAD, first guess at the structure, which DFT may not use (12 atoms): 13 s on 4 vCPUs (AMD EPYC).", "r²SCAN single point, 10 runs (12 atoms): from 10 s (75 k-points, spin-polarised) to 21 s (288 k-points, spin-polarised, light settings) on 4 vCPUs (AMD EPYC), summing to 2.8 min.", "r²SCAN single point, 28 runs (spin-polarised): from 9 s to 81 s (both of those: 24 atoms, 144 k-points, light settings) on 16 vCPUs (AMD EPYC), summing to 15 min.", "r²SCAN relaxation, 3 runs (spin-polarised, 5 steps): from 16 s (12 atoms, 288 k-points) to 29 s (24 atoms, 144 k-points) on 16 vCPUs (AMD EPYC), summing to 72 s.", "r²SCAN single point with band energies (12 atoms, 576 k-points, bands at 173 k-points, spin-polarised): 38 s on 16 vCPUs (AMD EPYC).", "Together these used 4.6 vCPU-hours."]}}